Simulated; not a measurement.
{"formula": "SnSe", "space_group": "Pnma", "property": "a calculation that gave no result", "of": "the electronic and static permittivities, Born charges and optical vibrations at Γ", "method": {"name": "the dielectric response, starting from the crystal as relaxed in B3LYP", "program": "our DFT code", "in_general": "Perturbation theory gives the electronic permittivity and Born charges, without dispersion corrections. Where it can't take the ground state's functional, the crystal is relaxed in another. Harmonic vibrations give the ions' part. Against measurements, r²SCAN's electronic permittivity was typically 5% off (HSE06's 2%), at worst 31% high or 66% low, and the top frequency 3%. Across 120 crystals, r²SCAN's static permittivity was typically 4% off below 20, and 21% above. Our DFT code gives the electrons' response and force constants. A repeat uses VASP. Our own scripts take slopes where VASP gives only forces or Berry phases, impose symmetry and sum rules, find the modes, and apply Gonze and Lee's formulas."}, "notes": ["Its times may leave out other runs that it had begun."], "structure": {"cell": {"a": 12.72, "b": 4.174, "c": 5.045}, "sites": [["Sn", "4c", 0.1328, 0.25, 0.1573], ["Se", "4c", 0.3441, 0.25, 0.0201]], "relaxed_in": "B3LYP", "starting_structure": "a calculated one from the Materials Project"}, "notes_on_the_results": {"notes": ["It was stopped before it finished."]}, "run_times": {"this_calculation": ["Our DFT code, B3LYP DFPT Γ-point phonons with their ground state (8 atoms, 18 k-points): 6.9 min on 16 vCPUs (Intel Xeon).", "Our DFT code, r²SCAN DFPT Γ-point phonons with their ground state (8 atoms, 18 k-points): 4.2 min on 4 vCPUs (Intel Xeon).", "Our DFT code, r²SCAN DFPT Γ-point phonons with their ground state (8 atoms, 64 k-points): 1.7 min on 16 vCPUs (Intel Xeon).", "Our DFT code, B3LYP single point (8 atoms, 18 k-points): 25 s on 16 vCPUs (Intel Xeon).", "Our DFT code, B3LYP DFPT permittivity and Born charges with their ground state (8 atoms, 18 k-points): 10 min on 16 vCPUs (Intel Xeon).", "Our DFT code, B3LYP DFPT permittivity and Born charges with their ground state, unfinished (8 atoms, 72 k-points): 5.0 h on 16 vCPUs (AMD EPYC).", "Together these used 85 vCPU-hours."]}}